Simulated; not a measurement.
{"series": "The residual resistivity of TiSi2 (C49) with Ti on sites of Si", "what_changes": "their number", "about": "These values are gathered from the members' own records, and the series may have further members that aren't given here. A pair of members is compared in the methods that have both. The methods disagree on it if two put it in opposite orders, each by more than any stated margin, and it's otherwise too close to tell if one is within that margin. Signs are counted likewise. A percentage is null where the mean size is within the margin. Agreement between methods doesn't show that they're right.", "quantities": [{"quantity": "the residual resistivity, in µΩ·cm", "methods_and_checks": ["The Kubo–Greenwood formula on plane-wave DFT in VASP, with our own extrapolation from an added scattering rate η to none, in three random supercells of about 200 sites, with their atoms at rest after relaxations by a learned potential and then PBEsol. The cells' scatter leaves a value unsure by several per cent or more, in all the methods alike, so close members' order is unsure. We didn't calculate whether a crystal would hold so much disorder. We compared about 680 of our results with about 3 defects for each 100 sites, in PBEsol, with the dilute limit by another method and program, which they needn't match exactly. In hosts with ample carriers, about 530 defects with no spin gave a median of 0.99 times that limit, with four fifths between 0.78 and 1.22 times, and all between 0.3 and 2.5. Another 70 weak scatterers, whose limit is under 5 µΩ·cm, gave 0.8 to 2.3 times, and 34 that were run with spin 0.2 to 1.9. In semimetals and other hosts with few carriers, 46 gave 0.1 to 3.3 times. That leaves out the cases that we call unresolved and ten whose guests lay in another place, and no larger amount was compared. The functionals share these errors, so their spread is no bound on them. This method narrowly passed its lab check on crystals. r²SCAN (or PBEsol, for three with moments) was off by a factor of 1.32 on average, where our limit for passing is 1.35, against the measured residual resistivities of 21 crystals with 2 to 26% of vacancies or solutes. It gave 0.6 to 1.3 times the measured value, but 3.5 times for one nitride whose perfect crystal is unstable. It put in the right order all ten pairs that differ only in amount, and whose measured values differ by over 20%. None had interstitials or exchanged atoms, and none was of NiAl, TiN, Ru, Mo, Rh or Ir."], "members": [{"member": "3.0 for each 100 of all its sites, which is 5% of its Si sites", "r²SCAN": 114.0, "PBEsol": 121.0, "LDA": 121.0}, {"member": "6.1 for each 100 of all its sites, which is 9% of its Si sites", "r²SCAN": 186.0, "PBEsol": 185.0, "LDA": 185.0}, {"member": "12.1 for each 100 of all its sites, which is 18% of its Si sites", "note": "A cell changed its shape by 4%, which a film's surroundings might not allow.", "r²SCAN": 197.0, "PBEsol": 192.0, "LDA": 192.0}], "agreement": {"margin": 2.0, "all methods": {"on_each_member's_sign": {"agree": 3, "disagree": 0}, "on_each_pair's_order": {"agree": 3, "disagree": 0}}, "PBEsol against r²SCAN": {"on_each_member's_sign": {"agree": 3, "disagree": 0}, "on_each_pair's_order": {"agree": 3, "disagree": 0}, "mean_difference": 0.333, "mean_absolute_difference_as_percent_of_the_mean_size": 2.6, "mean_absolute_difference_in_changes_between_members_as_percent_of_their_mean_size": 14.5}, "LDA against r²SCAN": {"on_each_member's_sign": {"agree": 3, "disagree": 0}, "on_each_pair's_order": {"agree": 3, "disagree": 0}, "mean_difference": 0.333, "mean_absolute_difference_as_percent_of_the_mean_size": 2.6, "mean_absolute_difference_in_changes_between_members_as_percent_of_their_mean_size": 14.5}}}]}